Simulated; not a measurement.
{"material": "amorphous SiO₂/largely crystalline HfO₂ with an oxide layer of 75% Sr and 25% Te", "family": "dipole layers between amorphous silica and largely crystalline hafnia", "design": {"dopant": "Te", "codopant": "Sr", "share": 75}, "added_cations_1e14_per_cm2": {"Sr": 5.44, "Te": 1.81}, "method": "Learned potentials made this structure. NEP89 quenched the two films, and PET-MAD relaxed them, and then, with every mass set to 25 u, melted the middle of the stack at 5000 K, held it at 3200 K for 4.5 ps, cooled it to 1400 K in 9 ps and then to 100 K, and relaxed it. r²SCAN at 500 eV (PAW, Γ point, dipole correction) then relaxed it for up to 12 steps, towards 0.12 eV/Å. Atoms tagged 0 stayed where the potentials put them, and those tagged 2 moved as one body. The undoped stacks' and crystalline oxides' values were calculated beforehand in the DFT code, with the same PAW files. A threshold shift is the vacuum step of a blank, which is the same stack with a layer of HfO₂, less this stack's.", "check_against_measurements": "This method missed its check: for six elements, differences between mean shifts were 0.32 V off, where 0.25 was allowed and predicting no change gives 0.44. That supports a large change's direction, and not its size. The other quantities are unchecked. Measured with Sr alone, in other stacks: the most negative of five caps of unknown dose (Kirsch et al., Applied Physics Letters, 2008), whose shifts were 0.25 to 0.6 V in size (Sivasubramani et al., VLSI Symposium 2007). No measured shift was compared for Te.", "limits": "There is no silicon channel, gate metal or fixed charge, and the layer was put at the interface by hand. The potentials have no explicit long-range electrostatics. PET-MAD's energies favour large dipoles more than r²SCAN's do, so it probably exaggerates differences between layers. The slab's free faces can set its gap. The melt's height is fixed by an assumed volume for each oxide, which the added thickness mostly repeats.", "note": "This is one small glass. Its step scatters from glass to glass by 0.6 to 1.2 V, depending on the layer, so only the mean of many is a prediction. A state's shares are as the DFT code divides it among the atoms, and another division would give other shares.", "zero_of_the_shifts": "The blank only adds HfO₂ to HfO₂, which should shift nothing, yet its vacuum step lies 0.26 ± 0.05 V from that of the stack with no layer, for an unknown cause. So the zero of these shifts is unsure by about that much, and those from the blank were mostly more negative than the measured ones.", "threshold_shift_of_all_cells_V": {"mean": -1.175, "standard_error": 0.09, "cells": 128, "mean_from_the_stack_with_no_layer": -0.911}, "r2SCAN": {"vacuum_step_hafnia_less_silica_eV": -0.613, "slab_gap_eV": 3.092, "highest_filled_state_shares": {"Si": 0.01, "O": 0.81, "Hf": 0.02, "Sr": 0.01, "Te": 0.15}, "lowest_empty_state_shares": {"Si": 0.01, "O": 0.44, "Hf": 0.01, "Sr": 0.08, "Te": 0.47}, "threshold_shift_V": -1.013, "largest_force_left_eV_per_angstrom": 0.109, "dopants": {"Sr": {"effective_coordination_number": 5.19, "oxygen_bond_angstrom": 2.56, "share_of_its_oxygens_on_Si": 0.46, "share_of_its_oxygens_on_Hf": 0.5}, "Te": {"effective_coordination_number": 3.02, "oxygen_bond_angstrom": 1.894, "share_of_its_oxygens_on_Si": 0.17, "share_of_its_oxygens_on_Hf": 0.33}}, "Si_O_Si_bridges": 44, "oxygens_on_one_Si": 9, "O_O_bonds": 0}, "structure_from_the_learned_potentials": {"cell_angstrom": [10.5, 10.5, 29.0], "elements": "Si Si O O Si O O Si O Si Si Si O O O O Si Si O O O O Si O O O O O Si O Si O O O O O Si O Si O Si O O O O O O O O O Si O Si Si Si Si O Si O O O O O Si Si O O O O O O Si O O O O O O Hf O O O O O Hf O O Hf O Hf O O Hf O O O Hf Hf O Hf Hf O O Hf O O O O Hf Hf O Hf Hf Hf O O O O Hf O O O O O O O Hf O Hf Hf O O Hf O O O O Hf Hf Hf O Hf O O O O O Sr O O O Sr O Te O Te Sr O O Sr Sr Sr", "tags": "100111101110010111010010101001011010100111000111111010001110000100111010112212212112222221111121121222211212222121211112221111112122212121211122111111111111111111", "positions_angstrom": [[7.128, 3.642, 12.056], [10.06, 7.42, 6.104], [2.42, 7.739, 7.242], [3.615, 8.008, 9.55], [7.452, 2.709, 16.569], [0.55, 3.682, 9.127], [6.399, 5.753, 9.912], [6.4, 3.985, 6.65], [4.987, 8.143, 12.2], [3.68, 0.364, 10.763], [5.962, 1.015, 12.2], [7.18, 6.887, 5.798], [9.618, 8.591, 7.156], [4.514, 1.485, 11.61], [2.889, 2.609, 8.166], [0.846, 9.235, 9.62], [10.049, 4.14, 12.896], [7.553, 4.671, 9.398], [6.654, 5.325, 5.708], [0.154, 2.785, 13.381], [2.307, 5.9, 5.447], [6.117, 7.909, 5.067], [5.042, 5.203, 10.751], [0.992, 3.598, 6.64], [4.332, 4.129, 9.767], [8.722, 7.001, 5.238], [0.717, 6.475, 9.655], [6.251, 1.048, 8.214], [8.091, 9.01, 7.52], [0.178, 4.69, 11.511], [3.432, 8.661, 8.092], [2.293, 0.974, 10.177], [3.343, 9.184, 14.23], [0.709, 1.144, 8.088], [5.798, 4.584, 12.083], [4.889, 4.062, 7.22], [0.052, 5.016, 9.929], [2.571, 5.163, 7.921], [4.986, 8.916, 5.692], [1.955, 7.602, 11.617], [1.552, 0.075, 9.024], [9.939, 8.053, 11.505], [0.806, 8.001, 5.2], [0.138, 6.085, 6.865], [6.625, 2.439, 6.069], [5.677, 8.253, 14.769], [6.914, 0.472, 10.963], [8.391, 4.378, 12.783], [5.698, 10.409, 13.33], [8.97, 5.373, 9.65], [3.576, 7.906, 11.207], [2.778, 10.134, 8.085], [0.704, 7.853, 10.559], [1.266, 2.675, 7.975], [3.678, 4.028, 8.286], [6.469, 0.862, 6.589], [3.96, 6.237, 11.214], [4.816, 9.002, 13.623], [7.452, 3.418, 10.46], [7.447, 4.266, 7.85], [7.717, 10.283, 6.533], [4.834, 8.659, 7.298], [3.55, 8.438, 5.005], [6.396, 0.045, 9.47], [1.484, 5.181, 6.695], [7.299, 7.582, 7.283], [3.203, 9.585, 11.571], [7.532, 9.415, 9.035], [10.43, 5.331, 14.077], [5.354, 0.035, 5.664], [1.734, 6.955, 15.418], [2.321, 7.546, 5.628], [10.34, 7.792, 20.184], [7.906, 5.969, 18.331], [3.65, 4.341, 23.944], [6.096, 7.835, 23.991], [7.802, 4.296, 20.295], [6.415, 6.084, 22.179], [7.532, 0.836, 22.459], [0.218, 2.53, 18.229], [3.695, 6.08, 21.983], [8.332, 7.657, 13.999], [5.131, 7.864, 20.063], [8.949, 9.583, 21.982], [7.533, 4.335, 22.465], [8.903, 7.836, 23.94], [3.649, 0.836, 23.934], [2.284, 7.833, 22.461], [6.091, 0.831, 23.984], [1.345, 4.326, 18.56], [7.9, 9.685, 18.478], [10.351, 0.843, 20.071], [9.304, 9.614, 19.885], [2.648, 6.188, 18.302], [8.897, 0.838, 23.936], [5.394, 6.198, 18.232], [1.271, 7.782, 18.774], [10.197, 6.083, 23.568], [2.592, 0.816, 20.213], [2.284, 4.335, 22.465], [4.949, 9.581, 23.563], [6.414, 2.586, 22.177], [1.169, 9.584, 22.181], [6.465, 4.452, 18.671], [2.016, 0.871, 16.595], [6.094, 4.33, 23.995], [7.832, 7.778, 20.269], [8.943, 2.589, 21.983], [4.946, 6.082, 23.571], [2.281, 0.835, 22.463], [3.694, 2.591, 21.984], [9.23, 6.024, 19.854], [7.536, 7.833, 22.464], [3.983, 2.596, 19.919], [1.165, 6.083, 22.174], [0.221, 9.527, 18.34], [6.602, 1.319, 16.505], [5.101, 0.749, 20.074], [9.278, 2.548, 19.826], [8.901, 4.341, 23.941], [3.697, 9.581, 21.978], [1.164, 2.584, 22.174], [6.504, 4.057, 16.582], [5.04, 4.423, 20.12], [2.515, 4.382, 20.289], [10.358, 4.295, 20.024], [1.418, 0.771, 18.47], [7.639, 7.863, 16.624], [10.196, 9.583, 23.57], [3.968, 6.152, 19.845], [0.846, 7.831, 23.991], [0.84, 0.835, 23.992], [4.946, 2.584, 23.57], [2.773, 2.74, 18.345], [0.844, 4.331, 23.991], [5.408, 2.583, 18.461], [3.653, 7.834, 23.933], [4.009, 9.538, 19.854], [10.195, 2.584, 23.568], [6.73, 7.86, 18.563], [7.945, 2.612, 18.204], [6.558, 0.76, 18.634], [6.42, 9.582, 22.171], [8.943, 6.086, 21.982], [4.833, 10.254, 9.746], [7.806, 0.954, 20.301], [0.13, 6.091, 18.256], [4.064, 2.085, 16.397], [9.682, 9.744, 15.146], [5.401, 9.536, 18.13], [1.556, 4.177, 16.285], [3.867, 8.173, 16.41], [2.72, 9.303, 18.318], [7.845, 9.09, 15.153], [2.55, 7.797, 20.372], [1.756, 5.224, 14.761], [0.858, 8.64, 13.696], [6.773, 2.268, 12.822], [8.672, 3.057, 15.637], [8.35, 5.673, 15.731], [7.659, 7.566, 11.665], [0.013, 1.609, 15.448]]}, "structure_after_r2SCAN": {"cell_angstrom": [10.5, 10.5, 29.0], "elements": "Si Si O O Si O O Si O Si Si Si O O O O Si Si O O O O Si O O O O O Si O Si O O O O O Si O Si O Si O O O O O O O O O Si O Si Si Si Si O Si O O O O O Si Si O O O O O O Si O O O O O O Hf O O O O O Hf O O Hf O Hf O O Hf O O O Hf Hf O Hf Hf O O Hf O O O O Hf Hf O Hf Hf Hf O O O O Hf O O O O O O O Hf O Hf Hf O O Hf O O O O Hf Hf Hf O Hf O O O O O Sr O O O Sr O Te O Te Sr O O Sr Sr Sr", "tags": "100111101110010111010010101001011010100111000111111010001110000100111010112212212112222221111121121222211212222121211112221111112122212121211122111111111111111111", "positions_angstrom": [[7.168, 3.584, 12.052], [10.06, 7.42, 6.104], [2.42, 7.739, 7.242], [3.637, 7.965, 9.518], [7.776, 2.458, 16.378], [0.546, 3.672, 9.116], [6.399, 5.714, 9.912], [6.4, 3.985, 6.65], [5.16, 8.185, 11.867], [3.688, 0.314, 10.828], [6.026, 0.95, 12.213], [7.18, 6.887, 5.798], [9.618, 8.591, 7.156], [4.516, 1.392, 11.743], [2.889, 2.609, 8.166], [0.861, 9.228, 9.611], [10.134, 3.945, 12.795], [7.554, 4.642, 9.404], [6.654, 5.325, 5.708], [0.167, 2.505, 13.054], [2.307, 5.9, 5.447], [6.117, 7.909, 5.067], [5.06, 5.183, 10.767], [0.992, 3.598, 6.64], [4.32, 4.131, 9.774], [8.722, 7.001, 5.238], [0.713, 6.467, 9.602], [6.251, 1.048, 8.214], [8.091, 9.01, 7.52], [0.231, 4.693, 11.486], [3.432, 8.661, 8.092], [2.316, 0.936, 10.212], [3.783, 8.787, 14.207], [0.709, 1.144, 8.088], [5.846, 4.553, 12.092], [4.889, 4.062, 7.22], [0.062, 5.015, 9.912], [2.571, 5.163, 7.921], [4.986, 8.916, 5.692], [1.979, 7.551, 11.55], [1.558, 0.076, 9.035], [9.931, 7.997, 11.462], [0.806, 8.001, 5.2], [0.138, 6.085, 6.865], [6.625, 2.439, 6.069], [6.237, 7.833, 14.186], [6.935, 0.547, 10.914], [8.472, 4.294, 12.748], [5.884, 10.29, 13.307], [8.97, 5.335, 9.669], [3.614, 7.876, 11.157], [2.778, 10.134, 8.085], [0.7, 7.833, 10.533], [1.266, 2.675, 7.975], [3.678, 4.028, 8.286], [6.469, 0.862, 6.589], [3.978, 6.199, 11.291], [5.171, 8.772, 13.419], [7.452, 3.376, 10.45], [7.447, 4.266, 7.85], [7.717, 10.283, 6.533], [4.834, 8.659, 7.298], [3.55, 8.438, 5.005], [6.397, 0.036, 9.467], [1.484, 5.181, 6.695], [7.299, 7.582, 7.283], [3.2, 9.527, 11.626], [7.532, 9.429, 9.012], [10.691, 4.963, 14.05], [5.354, 0.035, 5.664], [2.164, 6.562, 15.174], [2.321, 7.546, 5.628], [10.712, 7.484, 19.948], [8.233, 5.708, 18.191], [4.016, 4.045, 23.74], [6.461, 7.539, 23.787], [8.166, 3.997, 20.1], [6.781, 5.788, 21.975], [7.898, 0.54, 22.255], [0.528, 2.256, 17.987], [4.06, 5.784, 21.779], [9.011, 7.386, 14.121], [5.482, 7.566, 19.893], [9.314, 9.287, 21.778], [7.898, 4.039, 22.261], [9.268, 7.54, 23.736], [4.015, 0.54, 23.73], [2.649, 7.537, 22.257], [6.456, 0.535, 23.78], [1.705, 4.037, 18.352], [8.28, 9.389, 18.292], [10.704, 0.581, 19.862], [9.691, 9.325, 19.689], [2.992, 5.829, 18.092], [9.262, 0.542, 23.732], [5.721, 5.914, 18.043], [1.646, 7.478, 18.527], [10.562, 5.787, 23.364], [2.942, 0.474, 19.962], [2.649, 4.039, 22.261], [5.314, 9.285, 23.359], [6.78, 2.29, 21.973], [1.534, 9.288, 21.977], [6.805, 4.157, 18.5], [2.315, 0.596, 16.371], [6.46, 4.035, 23.791], [8.214, 7.505, 20.104], [9.308, 2.293, 21.779], [5.312, 5.786, 23.367], [2.646, 0.539, 22.26], [4.059, 2.295, 21.781], [9.604, 5.74, 19.667], [7.901, 7.537, 22.261], [4.33, 2.281, 19.715], [1.53, 5.787, 21.97], [0.621, 9.247, 18.168], [6.959, 1.049, 16.311], [5.449, 0.447, 19.868], [9.615, 2.273, 19.626], [9.266, 4.045, 23.737], [4.062, 9.285, 21.775], [1.529, 2.288, 21.97], [6.827, 3.804, 16.413], [5.388, 4.121, 19.932], [2.87, 4.08, 20.081], [10.729, 4.013, 19.808], [1.729, 0.538, 18.242], [7.79, 7.607, 16.465], [10.561, 9.287, 23.366], [4.311, 5.845, 19.654], [1.211, 7.535, 23.787], [1.205, 0.539, 23.788], [5.311, 2.288, 23.366], [3.093, 2.423, 18.15], [1.209, 4.035, 23.787], [5.737, 2.29, 18.261], [4.018, 7.538, 23.729], [4.337, 9.23, 19.61], [10.56, 2.288, 23.364], [7.067, 7.586, 18.451], [8.271, 2.372, 18.01], [6.907, 0.47, 18.441], [6.785, 9.286, 21.967], [9.308, 5.79, 21.778], [4.83, 10.262, 9.775], [8.16, 0.684, 20.089], [0.451, 5.785, 17.983], [4.366, 1.8, 16.166], [10.029, 9.583, 15.257], [5.774, 9.244, 17.96], [1.995, 3.799, 15.998], [4.443, 7.586, 16.212], [3.148, 8.849, 18.002], [8.27, 8.843, 15.073], [2.898, 7.501, 20.149], [2.081, 4.865, 14.479], [1.184, 8.426, 13.756], [6.784, 2.235, 12.849], [9.003, 2.848, 15.469], [8.852, 5.432, 15.796], [7.792, 7.202, 11.996], [0.354, 1.455, 15.225]]}, "run_times": ["melt and quench of 2 cells with the learned potential PET-MAD, 64 runs (162 atoms): 2,706 to 5,179 s each on 4 vCPUs (AMD EPYC, Intel Xeon).", "r²SCAN relaxation, 128 runs (162 atoms): 121 to 1,333 s each on 16 vCPUs (AMD EPYC, Intel Xeon).", "HSE06 single point, 4 runs (162 atoms): 609 to 1,243 s each on 16 vCPUs (AMD EPYC, Intel Xeon)."]}